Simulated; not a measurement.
{"formula": "C5H8AgBrN2", "space_group": "C2/c", "property": "relaxed structure and formation energy", "method": {"name": "r²SCAN+rVV10", "program": "dft", "known_error": "On molecular and organic crystals with hydrogen in our tests, none with a Hubbard U, it put 14 formation energies 0.1 eV per atom below their measured enthalpies, and made volumes 5% too small, on average. Its competing phases and elements may have used any of our builds. Put on one zero, their energies agreed within 0.13 meV per atom in nine of ten, but about one magnetic run in fifty ended in another state."}, "notes": ["The hull is built from a list of measured and predicted phases of these elements, in the same method. Most of those were relaxed by a learned potential and then loosely by DFT, which in a few left the potential's cell as it was.", "In our tests the cohesive energies of 22 transition metals missed by 0.4 eV per atom on average, and a compound carries its elements' errors in proportion.", "The formation energy leaves out zero-point energy, which matters with so much hydrogen.", "An organic compound can lie far above the hull and still keep, since its bonds change only over high barriers.", "The groups are judged by their atoms' distances, and leave out bonds to metals.", "A label such as C1 counts that element's sites, in the structure's order.", "The formation energy is relative to fcc Ag, graphite, N₂ molecules, H₂ molecules and solid Br₂.", "Our list of phases has no other structure of this formula, so none was compared.", "r²SCAN+rVV10 puts Cu's and Ag's filled d levels too high, so such a compound's gap is typically 0.6 to 1.1 eV too narrow, and can close."], "structure": {"cell": {"a": 14.94, "b": 13.877, "c": 7.617, "beta": 109.16}, "sites": [["Ag", "8f", 0.0502, 0.0763, 0.1184], ["C", "8f", 0.0883, 0.4118, 0.5886], ["C", "8f", 0.1122, 0.233, 0.8749], ["C", "8f", 0.1433, 0.2938, 0.1491], ["C", "8f", 0.175, 0.3596, 0.7143], ["C", "8f", 0.1776, 0.357, 0.0488], ["N", "8f", 0.1026, 0.2165, 0.0388], ["N", "8f", 0.157, 0.3173, 0.8749], ["H", "8f", 0.028, 0.3628, 0.539], ["H", "8f", 0.0685, 0.4718, 0.6609], ["H", "8f", 0.0907, 0.1856, 0.7558], ["H", "8f", 0.1033, 0.4409, 0.468], ["H", "8f", 0.1464, 0.2979, 0.2923], ["H", "8f", 0.196, 0.301, 0.6405], ["H", "8f", 0.2167, 0.4234, 0.0853], ["H", "8f", 0.2356, 0.4078, 0.7667], ["Br", "8f", 0.1442, 0.0681, 0.4984]], "relaxed_in": "r²SCAN+rVV10", "before_relaxation": {"source": "a measured one from the Crystallography Open Database", "space_group": "C2/c", "cell": {"a": 15.249, "b": 13.989, "c": 7.72, "beta": 109.81}, "sites": [["Ag", "8f", 0.0545, 0.0808, 0.1205], ["C", "8f", 0.0878, 0.4081, 0.5831], ["C", "8f", 0.1134, 0.2337, 0.8738], ["C", "8f", 0.1466, 0.2959, 0.1426], ["C", "8f", 0.1723, 0.3578, 0.7076], ["C", "8f", 0.1785, 0.3573, 0.0411], ["N", "8f", 0.1055, 0.218, 0.0362], ["N", "8f", 0.1566, 0.3168, 0.8696], ["H", "8f", 0.0352, 0.3635, 0.5445], ["H", "8f", 0.0725, 0.462, 0.6488], ["H", "8f", 0.0912, 0.1914, 0.772], ["H", "8f", 0.1004, 0.4318, 0.4744], ["H", "8f", 0.1518, 0.3052, 0.2676], ["H", "8f", 0.1899, 0.3061, 0.6382], ["H", "8f", 0.2097, 0.4163, 0.0808], ["H", "8f", 0.2249, 0.4036, 0.7486], ["Br", "8f", 0.136, 0.0669, 0.4946]]}}, "values": {"formation_energy_eV_per_atom": -0.13, "energy_above_hull_meV_per_atom": 186, "cohesive_energy_eV_per_atom": 4.33, "band_gap_eV": 3.11, "gap_is_direct": true, "least_direct_gap_eV": 3.11, "density_g_per_cm3": 2.53, "volume_Å3_per_atom": 10.97, "magnetic_order": "none", "covalent_groups_of_non_metals_per_formula_unit": {"C5H8N2": 1}, "dimensions_of_bonding": 1, "is_polar": false, "nearest_neighbours_Å": {"C–H": 1.08, "C–N": 1.32, "Ag–N": 2.25, "Ag–Br": 2.75}, "neighbours": {"Ag": "1 N at 2.25 Å, 3 Br (1 at 2.75 and 2 at 2.77 Å) and 2 Ag at 2.86 and 2.87 Å [AgNBr₃ tetrahedron, angles 100 to 117°]", "C1": "3 H at 1.09 Å and 1 C at 1.52 Å", "C2": "1 H at 1.08 Å and 2 N at 1.32 and 1.35 Å (N–C–N 111°)", "C3 and C5": "1 H at 1.08 Å, 1 C at 1.37 Å and 1 N at 1.37 to 1.38 Å (C–C–N 106 to 109°)", "C4": "2 H at 1.09 Å (107° apart), 1 N at 1.46 Å and 1 C at 1.52 Å (N–C–C 112°)", "N1": "2 C at 1.32 and 1.38 Å (106° apart) and 1 Ag at 2.25 Å", "N2": "3 C (1 at 1.35, 1 at 1.37 and 1 at 1.46 Å)", "H1, H2, H3, H4, H5, H6, H7 and H8": "1 C at 1.08 to 1.09 Å", "Br": "3 Ag (1 at 2.75 and 2 at 2.77 Å)"}, "lowest_mixture_of_other_formulas": [{"formula": "NH4Br", "space_group": "P-43m", "share_of_atoms": 0.353, "formation_energy_eV_per_atom": -0.6, "structure_is_from": "the Materials Project"}, {"formula": "C", "share_of_atoms": 0.279}, {"formula": "NH3", "space_group": "P2_13", "share_of_atoms": 0.235, "formation_energy_eV_per_atom": -0.365, "structure_is_from": "the Materials Project"}, {"formula": "CH4", "space_group": "I-43m", "share_of_atoms": 0.073, "formation_energy_eV_per_atom": -0.258, "structure_is_from": "the Materials Project"}, {"formula": "Ag", "share_of_atoms": 0.059}], "energy_above_that_mixture_meV_per_atom": 186}, "measured": ["Measured at 173 K: a = 15.249 Å, b = 13.989 Å, c = 7.720 Å and β = 109.81° (Wang et al., Acta Crystallographica E, 2013; COD 2238304). The relaxed volume is 3.7% smaller. In the measured cell, the relaxed fractional coordinates put every atom but H within 0.12 Å of its measured place, and every H within 0.26 Å. A measured place of H is often rough, above all where it was found with X-rays, which hardly see H and put it too near the atom that it is bonded to."], "notes_on_the_results": {"notes": ["DFT reaches this structure both by itself and after a learned potential has taken the relaxation's first steps. No distortion of lower symmetry was looked for, except any that an order of spins or orbitals brings, so the crystal may be unstable against one.", "Through its 1 N and 3 Br, Ag shares edges with 2 Ag, and corners with 2 Ag (Ag–Br–Ag 104°). That count leaves out C.", "The strongest bonds, judged by their lengths, form chains, and the shortest contact between those is H–H at 2.49 Å. Between atoms other than H it is C–C at 3.25 Å.", "No moments survive from a start with parallel spins.", "The band gap is direct, at Γ."]}, "run_times": {"relaxation_and_ground_state": ["The learned potential PET-MAD, first guess at the structure, which DFT may not use (68 atoms): 32 s on 4 vCPUs (AMD EPYC).", "r²SCAN+rVV10 single point, 2 runs (68 atoms, 12 k-points, spin-polarised): 13 to 19 s each on 16 vCPUs (AMD EPYC).", "r²SCAN+rVV10 relaxation, 4 runs (68 atoms): from 25 s (60 k-points, 2 steps) to 45 s (12 k-points, 15 steps) on 16 vCPUs (AMD EPYC), summing to 2.3 min.", "r²SCAN+rVV10 single point with band energies, 2 runs (68 atoms, 12 k-points): 15 s (bands at 24 k-points) and 27 s (bands at 60 k-points) on 16 vCPUs (AMD EPYC).", "Together these used 59 vCPU-minutes."]}}